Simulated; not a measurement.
{"formula": "Y3Zn9Al2", "space_group": "Immm", "property": "Bader charges", "method": {"name": "r²SCAN, with Bader's analysis of the density", "program": "our DFT code", "known_error": "In our tests on over 100 crystals, our DFT code's and VASP's mean charges of an element differed by 0.01 e in the median, and by about 0.3 e at most, in perchlorates, where our DFT code's match a calculation with all the electrons."}, "notes": ["Sites are numbered by element in the order of the structure's list, and are given only where an element's atoms differ by 0.05 e or more.", "A Bader charge is not an oxidation state: in a salt it's usually smaller, and in an alloy it also counts how the atoms share the space.", "Our own script averages the atoms' charges, and gives any maximum of the density on a bond between two like atoms of a non-metal or metalloid to those atoms.", "Electrons between the atoms, as in an electride, count as an atom's unless the density has a maximum there."], "structure": {"cell": {"a": 4.223, "b": 9.328, "c": 12.593}, "sites": [["Y", "2a", 0, 0, 0], ["Y", "4i", 0, 0, 0.2997], ["Zn", "2d", 0.5, 0, 0.5], ["Zn", "8l", 0, 0.2773, 0.1393], ["Zn", "8l", 0, 0.3651, 0.3384], ["Al", "4h", 0, 0.2003, 0.5]], "relaxed_in": "r²SCAN", "starting_structure": "a calculated one from the Alexandria database"}, "values": {"mean_charges_e": {"Y": 1.63, "Zn": -0.66, "Al": 0.54}, "charges_of_unlike_sites_e": {"Y1": 1.68, "Y2": 1.61, "Zn1": -0.51, "Zn2": -0.6, "Zn3": -0.77}, "mean_basin_volumes_Å3": {"Y": 16.0, "Zn": 18.9, "Al": 14.8}}, "ground_state": {"method": "r²SCAN", "program": "our DFT code", "energy_above_hull_meV_per_atom": 8, "magnetic_order": "none"}, "run_times": {"this_property": ["Our DFT code, r²SCAN single point with Bader charges (14 atoms, 400 k-points): 18 s on 16 vCPUs (AMD EPYC)."]}}